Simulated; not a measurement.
{"formula": "Cr4V2O9", "space_group": "P-3c1", "property": "band gap and magnetic moments under pressure", "method": {"name": "r²SCAN+U (U = 1 eV on Cr and 1 eV on V), from cells of slightly less and more volume with the shape and atoms relaxed, at 0 K", "program": "dft", "known_error": "In our tests of r²SCAN on nine mostly stiff crystals without moments, the gap's dE/d ln V was on average 1.0 eV from the measured one and its dE/dP 7 meV per GPa, though a soft crystal's error per GPa can be many times that, and those tests say nothing of a magnet's slopes."}, "notes": ["The remaining notes are on the crystal's structure and ground state.", "In our tests on oxides, the gap in r²SCAN with a U missed measured ones by 0.5 eV on average, and was about as often too wide as too narrow.", "r²SCAN+U can choose the wrong magnetic order, or give one to a crystal that really has none."], "structure": {"cell": {"a": 4.987, "c": 13.743}, "sites": [["Cr", "4d", "1/3", "2/3", 0.0134], ["Cr", "4d", "1/3", "2/3", 0.3186], ["V", "4c", 0, 0, 0.1491], ["O", "6f", 0.3064, 0, 0.25], ["O", "12g", 0.0268, 0.3635, 0.9174]], "relaxed_in": "r²SCAN+U (U = 1 eV on Cr and 1 eV on V)", "starting_structure": "a calculated one from the Alexandria database"}, "values": {"gap_slope_with_pressure_meV_per_GPa": -5.5, "gap_slope_with_log_volume_eV": 1.27, "least_direct_gap_slope_with_log_volume_eV": 1.28, "log_moment_slope_with_log_volume": 0.3, "hydrostatic_bulk_modulus_GPa": 231}, "ground_state": {"method": "r²SCAN+U", "program": "dft", "energy_above_hull_meV_per_atom": 8, "band_gap_eV": 1.46, "magnetic_order": "antiferromagnetic"}, "notes_on_the_results": {"notes": ["With 2% less and more volume (steps of 0.02 in ln V), and the shape and atoms relaxed, in the same magnetic order, the pressure changes by +4.81 and −4.42 GPa, which is a bulk modulus of 231 GPa. Each 1% of volume changes a by 0.34% and c by 0.32%.", "The r²SCAN+U gap changes by −27 meV when squeezed and by +24 meV when stretched, so dE/d ln V is 1.27 eV and dE/dP is −5.5 meV per GPa.", "The least direct gap changes by −27 meV when squeezed and by +24 meV when stretched, so its dE/d ln V is 1.28 eV and its dE/dP is −5.5 meV per GPa.", "The integral of the spin density's size, which is 1.06 μB per atom, changes by −0.60% when squeezed and by +0.60% when stretched, so d ln m/d ln V is 0.30."]}, "run_times": {"this_property": ["r²SCAN+U relaxation in a fixed cell, 5 runs (30 atoms, 144 k-points, spin-polarised): from 37 s (2 steps) to 73 s (5 steps) on 16 vCPUs (AMD EPYC), summing to 4.2 min.", "r²SCAN+U single point with band energies, 3 runs (30 atoms, 144 k-points, bands at 15 k-points, spin-polarised): 29 to 31 s each on 16 vCPUs (AMD EPYC), summing to 90 s.", "Together these used 92 vCPU-minutes."]}}